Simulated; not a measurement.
{"formula": "VPd15In4", "space_group": "P4/mmm", "property": "Bader charges", "method": {"name": "r²SCAN, with Bader's analysis of the density", "program": "our DFT code", "known_error": "In our tests on over 100 crystals, our DFT code's and VASP's mean charges of an element differed by 0.01 e in the median, and by about 0.3 e at most, in perchlorates, where our DFT code's match a calculation with all the electrons."}, "notes": ["Sites are numbered by element in the order of the structure's list, and are given only where an element's atoms differ by 0.05 e or more.", "A Bader charge is not an oxidation state: in a salt it's usually smaller, and in an alloy it also counts how the atoms share the space.", "Our own script averages the atoms' charges, and gives any maximum of the density on a bond between two like atoms of a non-metal or metalloid to those atoms.", "Electrons between the atoms, as in an electride, count as an atom's unless the density has a maximum there.", "The remaining notes are on the crystal's structure and ground state.", "r²SCAN can give a metal moments that are too large, or that the real one lacks, and can choose the wrong order."], "values": {"mean_charges_e": {"V": 1.31, "Pd": -0.31, "In": 0.84}, "charges_of_unlike_sites_e": {"Pd1": -0.34, "Pd2": -0.28, "Pd3": -0.31, "Pd4": -0.3, "Pd5": -0.36, "Pd6": -0.29}, "mean_basin_volumes_Å3": {"V": 10.0, "Pd": 16.3, "In": 14.6}}, "structure": {"cell": {"a": 3.955, "c": 20.041}, "sites": [["V", "1a", 0, 0, 0], ["Pd", "1c", 0.5, 0.5, 0], ["Pd", "2e", 0, 0.5, 0.5], ["Pd", "2h", 0.5, 0.5, 0.1937], ["Pd", "2h", 0.5, 0.5, 0.3979], ["Pd", "4i", 0, 0.5, 0.0922], ["Pd", "4i", 0, 0.5, 0.2966], ["In", "2g", 0, 0, 0.1973], ["In", "2g", 0, 0, 0.3987]], "relaxed_in": "r²SCAN", "starting_structure": "a calculated one from the Alexandria database"}, "ground_state": {"method": "r²SCAN", "program": "our DFT code", "energy_above_hull_meV_per_atom": 18, "magnetic_order": "antiferromagnetic"}, "run_times": {"this_property": ["Our DFT code, r²SCAN single point with Bader charges, 2 runs (40 atoms, 200 k-points, spin-polarised): 9.3 to 13 min each on 16 vCPUs (Intel Xeon)."]}}